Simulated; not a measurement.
{"formula": "HfNiSi3", "space_group": "Cmmm", "property": "orbital make-up of the electronic states", "method": {"name": "r²SCAN, with Löwdin's projections of the states", "program": "our DFT code", "known_error": "In our tests on 61 crystals, our DFT code and VASP agreed within 0.05 eV on a centre and 1 point on a share nine times in ten, but another choice of orbitals often changes a share by 10 to 60% of itself, and typically moves a centre by 0.1 eV, or by 0.3 for an early metal's d and 0.7 for a metal's p."}, "notes": ["Our DFT code projects the states on free atoms' orbitals, made orthogonal by Löwdin's method, and our own script averages over energy, so counts and shares are approximate.", "A shell's centre is the mean energy of the middle 80% of its filled states, over all its element's atoms, and its marks are the means around their 10% and 90% points. Its count includes its share of the bonds, so a formally empty shell has one too.", "Energies are from the Fermi level, and states are counted down to −12 eV, or −17 for Hf 5d and Si 3p. A shell may have gaps between its marks, so its centre is a mean and needn't be a level. Weight in a distant band can pull a mark far out, and the centre too.", "Densities of states are of both spins, and are converged to about 5%, except beside narrow peaks and in dips. Those at the Fermi level are averaged over about 0.1 eV, so beside a steep edge they take in its tail.", "The rest of the states lies in shells that aren't named, such as most elements' outer s, or in no orbital, as between the atoms. Most metals' empty p shells aren't projected on, so their neighbours' counts and shares take in part of that weight.", "These states are calculated without spin–orbit coupling, which would split Hf 5d."], "values": {"filled_shells": {"Hf 5d": {"electrons_per_atom": 3.3, "centre_eV": -3.59, "lower_mark_eV": -8.6, "upper_mark_eV": -1.0}, "Ni 3d": {"electrons_per_atom": 8.9, "centre_eV": -3.98, "lower_mark_eV": -5.7, "upper_mark_eV": -2.3}, "Si 3p": {"electrons_per_atom": 2.9, "centre_eV": -5.17, "lower_mark_eV": -9.8, "upper_mark_eV": -2.0}}, "states_at_the_fermi_level_per_eV_per_atom": 0.18, "mean_states_per_eV_per_atom_in_ranges_from_the_fermi_level": {"−1.5 to 0 eV": 0.18, "−0.3 to 0 eV": 0.14, "0 to 0.3 eV": 0.25, "0 to 1.5 eV": 0.45}, "shares_at_the_fermi_level_percent": {"Hf 5d": 38, "Si 3p": 34, "Ni 3d": 13, "the rest": 16}, "states_at_the_fermi_level_per_eV_per_atom_of_its_element": {"Hf 5d": 0.34, "Ni 3d": 0.11, "Si 3p": 0.098}}, "structure": {"cell": {"a": 3.881, "b": 20.125, "c": 3.762}, "sites": [["Hf", "4i", 0, 0.1731, 0], ["Ni", "4j", 0, 0.3864, 0.5], ["Si", "4i", 0, 0.4422, 0], ["Si", "4j", 0, 0.0584, 0.5], ["Si", "4j", 0, 0.2797, 0.5]], "relaxed_in": "r²SCAN", "starting_structure": "a calculated one from the Open Quantum Materials Database"}, "ground_state": {"method": "r²SCAN", "program": "our DFT code", "energy_above_hull_meV_per_atom": 31, "magnetic_order": "none"}, "notes_on_the_results": {"notes": ["Within 1.5 eV of the Fermi level the density of states, per eV and atom and averaged over about 0.1 eV, is highest (0.63) at +1.45 eV. Within 1.5 eV of the Fermi level it is lowest (0.12) at −0.55 eV."]}, "run_times": {"this_property": ["Our DFT code, r²SCAN single point with density of states (10 atoms, 810 k-points, 5,202-point k-mesh for the density of states): 38 s on 16 vCPUs (AMD EPYC)."]}}